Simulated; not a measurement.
{"formula": "V7S8", "space_group": "P-1", "property": "surface energy and work function", "of": {"face": "(1 0 0)", "terminations": ["2 S, with V at 0.94 Å beneath it as cut", "2 S, with 4 V at 1.01 Å, 2 S at 2.03 Å, 2 S at 3.02 Å and 2 V at 4.00 Å beneath it as cut"]}, "method": {"name": "r²SCAN on a slab", "program": "dft", "known_error": "In our r²SCAN tests on four faces of Fe and Ni, work functions were 0.25 to 1.0 eV too low, and Fe's mean surface energy matched measurement; other magnets' are untested."}, "notes": ["The slab was started in the crystal's magnetic order, and no other was tried at the face.", "The surface stress is rough: in our test on one face of a metal, it went from 0.8 to 1.9 N/m with the mesh and the thickness.", "The moments are sizes, for each element's outermost atoms, however deep those lie. Each is within a sphere whose radius is about 0.4 of its atom's shortest bond, so a change in that bond at the face changes the value by that alone.", "The cut breaks 17.4 V–S (2.41 to 2.52 Å) and 2.5 V–V (3.29 Å) bonds per nm², for the two new faces together.", "The slab's two sides differ, so its energy and stress are their means, and any pair of numbers is in the order of the terminations.", "The slab is bare and stoichiometric. A learned potential (PET-OMat) chose its cut and starting positions, from which r²SCAN relaxed it, with its middle held. A reconstruction may have been missed, and no other thickness was tried.", "The remaining notes are on the crystal's structure and ground state.", "A non-collinear magnetic order, of which none was calculated, may be lower.", "r²SCAN can give a metal moments that are too large, or that the real one lacks, and can choose the wrong order.", "r²SCAN's large moments on V made several metals' volumes over 5% too large in our tests."], "caution": "The crystal's structure or ground state is in some doubt; see the notes after the results.", "values": {"mean_surface_energy_J_per_m2": 1.13, "work_function_eV": [5.32, 4.58], "mean_tensile_surface_stress_averaged_over_directions_N_per_m": 0.5, "outer_atoms_move_out_from_slab_middle_A": [{"S": -0.03}, {"S": 0.01}], "moment_within_spheres_of_topmost_atoms_μB": [{"V": 2.04}, {"V": 2.05}], "their_moment_within_spheres_in_the_crystal_μB": [{"V": 2.13}, {"V": 2.02}]}, "structure": {"cell": {"a": 6.925, "b": 7.015, "c": 6.731, "alpha": 58.68, "beta": 75.11, "gamma": 60.7}, "sites": [["V", "1a", 0, 0, 0], ["V", "1c", 0, 0.5, 0], ["V", "1d", 0.5, 0, 0], ["V", "2i", -0.0053, 0.7317, 0.498], ["V", "2i", 0.4914, 0.259, 0.4848], ["S", "2i", 0.1669, 0.0392, 0.2588], ["S", "2i", 0.1694, 0.549, 0.2385], ["S", "2i", 0.334, 0.9603, 0.7484], ["S", "2i", 0.3326, 0.4561, 0.7438]], "relaxed_in": "r²SCAN", "starting_structure": "a calculated one from the Alexandria database", "slab": {"atoms": 30, "thickness_A": 12.1, "surface_cell": {"a": 7.01, "b": 6.74, "gamma": 121.5}}}, "ground_state": {"method": "r²SCAN", "program": "dft", "energy_above_hull_meV_per_atom": 8, "magnetic_order": "ferrimagnetic", "kind_of_order_is_decided_in_this_method": false}, "notes_on_the_results": {"notes": ["Another cut of this face gives 1.13 J/m², as the mean of its two sides.", "The remaining notes are on the crystal's structure and ground state.", "The magnetic order is undecided, since the lowest states are too close to rank with confidence.", "In its magnetic order, a distortion shifts atoms by up to 0.04 Å, which is averaged out in the structure that is given.", "The ground state's bands, in r²SCAN, touch or overlap only slightly, and that functional can close a real gap."]}, "run_times": {"this_property": ["The learned potential PET-OMat, first guess at the structure, which DFT may not use (15 atoms): 12 s on 4 vCPUs (AMD EPYC).", "The learned potential PET-OMat, screening and relaxations of candidate slabs, 5 runs: from 12 s (at most 96 atoms) to 7.2 min (at most 96 atoms, 16 faces) on 16 vCPUs (AMD EPYC), summing to 14 min.", "r²SCAN relaxation in a fixed cell, 6 runs (spin-polarised, cell with vacuum): from 1.9 min (30 atoms, 36 k-points, 6 steps) to 33 min (105 atoms, 12 k-points, 13 steps) on 16 vCPUs (AMD EPYC), summing to 96 min.", "r²SCAN single point, 10 runs (spin-polarised): from 1.9 min (30 atoms, 72 k-points, cell with vacuum) to 17 min (90 atoms, 36 k-points, cell with vacuum) on 16 vCPUs, summing to 62 min.", "Together these used 46 vCPU-hours.", "These runs were for 6 cuts of its faces together."]}}